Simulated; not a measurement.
{"material": "amorphous Si₀.₈Ga₀.₂O₁.₆₃N₀.₁₈ on GaSb", "family": "amorphous insulators on silicon, germanium and other cubic channels", "design": {"channel": "GaSb", "host": "Si", "guest": "Ga", "share": 0.2, "nitrogen": 0.1}, "what": "one periodic stack of amorphous Si₀.₈Ga₀.₂O₁.₆₃N₀.₁₈ and GaSb(001), with two interfaces", "formula": "Ga61N13O116Sb40Si52", "method": "A stack is periodic, with two abrupt interfaces on GaSb(001), and has no native oxide, interlayer, hydrogen or fixed charge. Both of the channel's faces end in Ga. The insulator has just enough extra anions to take the electrons of the faces' cut bonds. The insulator was melted and quenched between the faces by the learned potential PET-MAD, with every mass set to 25 u, under restraints that keep the channel whole, its back bonds free of anions, the anions apart and the film unpolarised. Then r²SCAN relaxed it for up to about eight steps at one k-point, with the channel's inner planes held, and lined up the two sides by the potentials at their atoms. The insulator's edges are medians over 6 cells of the glass alone, which PET-MAD quenched and r²SCAN relaxed. They are from PBE0 with 1/ε∞ of exact exchange, in one snapshot of PET-MAD's zero-point and 300 K vibrations. The channel's edges are HSE06's at r²SCAN's lattice, with the valence edge raised as spin–orbit coupling raises r²SCAN's. The code is our DFT code, but for the channel's lattice and spin–orbit shift and the glass's ε∞, which are VASP's.", "check_against_measurements": {"summary": "This method failed its check, against internal photoemission from one group on 12 channels and photoemission from seven groups on silicon. Between channels, a change in the insulator's conduction edge over the channel's valence edge was 0.68 eV off (root mean square), where 0.5 was allowed and predicting no change gives 0.70. A change of insulator was 0.69 eV off for electrons, against 0.64, and 0.87 for holes, against 0.92. Without silica, both were about twice as far off as predicting no change. Against internal photoemission, the conduction edges of insulators other than silica lay 0.5 eV too low on silicon, on average, and 0.5 eV too high on germanium. Barriers for holes were 0.7 eV too high on average, and Al₂O₃'s and HfO₂'s on silicon 0.9 to 2.3 eV too high. Nine of the alloy channels weren't compared, SiGe among them. The channel's gap, which the barrier for electrons subtracts, is unchecked, as are the density, the permittivity and the bonds.", "properties": {}}, "caveats": ["The potential feels no long-range field, and it sets where the ions near the interface end up, and so the interface's dipole. Melting eight pairs again in r²SCAN moved their mean barriers by up to 0.7 eV, and the standard errors leave that out.", "A stack has a gap if r²SCAN gives it over 0.3 eV at its one k-point. The others are averaged in, and the mean is unsound if they are the majority.", "By our own rule, a cell is partly crystallised if its cations' strongest Bragg peak is over half a perfect crystal's. Glassy ones have 0.15 to 0.4 of it, and some lie between.", "The hybrid's gaps of these glasses can miss those of real films by about 2 eV either way. Silica's is 9.9 eV against a measured 8.9 (Afanas'ev and Stesmans, 2000)."], "this_stack": {"electron_barrier_ev": 4.102, "hole_barrier_ev": 3.118, "r2scan_gap_at_one_k_point_ev": 0.06}, "mean_of_all_stacks": {"electron_barrier_ev": 3.12, "hole_barrier_ev": 4.104, "percent_with_a_gap": 50.0}, "partly_crystallised": false, "strongest_bragg_peak_of_the_cations": 0.166, "mean_atom_of_the_channel_faces": {"bonds_to_insulator_anions": 1.938, "bonds_to_insulator_cations": 0.25, "bonds_along_the_face": 0.0, "share_with_under_four_bonds": 0.188}, "largest_force_left_ev_angstrom": 0.151, "quench_ps": 13.8, "structure_from_learned_potential": {"lattice_angstrom": [[12.272, 0.0, 0.0], [0.0, 12.272, 0.0], [0.0, 0.0, 35.15]], "sites_fractional": [["Ga", 0.9751, 0.9769, 0.4182], ["Ga", 0.2342, 0.2447, 0.4272], ["Ga", 0.0168, 0.5236, 0.4354], ["Ga", 0.2399, 0.7274, 0.4395], ["Ga", 0.5522, 0.0212, 0.4443], ["Ga", 0.7212, 0.2496, 0.444], ["Ga", 0.4777, 0.4966, 0.442], ["Ga", 0.7684, 0.8628, 0.4609], ["Sb", 0.1192, 0.3839, 0.389], ["Sb", 0.3839, 0.1186, 0.396], ["Sb", 0.1259, 0.8582, 0.3873], ["Sb", 0.3833, 0.6333, 0.3926], ["Sb", 0.6149, 0.3792, 0.396], ["Sb", 0.863, 0.1404, 0.3919], ["Sb", 0.6406, 0.8784, 0.3949], ["Sb", 0.8675, 0.6422, 0.3991], ["Ga", 0.9981, 0.2507, 0.348], ["Ga", 0.252, 0.0001, 0.3505], ["Ga", 0.9889, 0.7393, 0.3482], ["Ga", 0.2558, 0.5058, 0.3494], ["Ga", 0.4973, 0.2495, 0.3508], ["Ga", 0.7517, 0.0027, 0.3487], ["Ga", 0.5082, 0.7597, 0.3499], ["Ga", 0.7561, 0.5056, 0.3539], ["Sb", 0.125, 0.125, 0.3055], ["Sb", 0.375, 0.375, 0.3055], ["Sb", 0.125, 0.625, 0.3055], ["Sb", 0.375, 0.875, 0.3055], ["Sb", 0.625, 0.125, 0.3055], ["Sb", 0.875, 0.375, 0.3055], ["Sb", 0.625, 0.625, 0.3055], ["Sb", 0.875, 0.875, 0.3055], ["Ga", 0.0, 0.0, 0.2618], ["Ga", 0.25, 0.25, 0.2618], ["Ga", 0.0, 0.5, 0.2618], ["Ga", 0.25, 0.75, 0.2618], ["Ga", 0.5, 0.0, 0.2618], ["Ga", 0.75, 0.25, 0.2618], ["Ga", 0.5, 0.5, 0.2618], ["Ga", 0.75, 0.75, 0.2618], ["Sb", 0.125, 0.375, 0.2182], ["Sb", 0.375, 0.125, 0.2182], ["Sb", 0.125, 0.875, 0.2182], ["Sb", 0.375, 0.625, 0.2182], ["Sb", 0.625, 0.375, 0.2182], ["Sb", 0.875, 0.125, 0.2182], ["Sb", 0.625, 0.875, 0.2182], ["Sb", 0.875, 0.625, 0.2182], ["Ga", 0.0, 0.25, 0.1746], ["Ga", 0.25, 0.0, 0.1746], ["Ga", 0.0, 0.75, 0.1746], ["Ga", 0.25, 0.5, 0.1746], ["Ga", 0.5, 0.25, 0.1746], ["Ga", 0.75, 0.0, 0.1746], ["Ga", 0.5, 0.75, 0.1746], ["Ga", 0.75, 0.5, 0.1746], ["Sb", 0.125, 0.125, 0.1309], ["Sb", 0.375, 0.375, 0.1309], ["Sb", 0.125, 0.625, 0.1309], ["Sb", 0.375, 0.875, 0.1309], ["Sb", 0.625, 0.125, 0.1309], ["Sb", 0.875, 0.375, 0.1309], ["Sb", 0.625, 0.625, 0.1309], ["Sb", 0.875, 0.875, 0.1309], ["Ga", 0.0039, 0.0022, 0.0861], ["Ga", 0.2499, 0.2489, 0.088], ["Ga", 0.011, 0.4908, 0.0859], ["Ga", 0.2453, 0.7527, 0.0903], ["Ga", 0.5058, 0.9977, 0.0868], ["Ga", 0.762, 0.2402, 0.0876], ["Ga", 0.5021, 0.4992, 0.0885], ["Ga", 0.7496, 0.7492, 0.0908], ["Sb", 0.1438, 0.3714, 0.0373], ["Sb", 0.3893, 0.142, 0.0461], ["Sb", 0.1362, 0.8774, 0.0435], ["Sb", 0.3703, 0.628, 0.0495], ["Sb", 0.6332, 0.37, 0.0478], ["Sb", 0.8989, 0.1369, 0.0397], ["Sb", 0.63, 0.8623, 0.0455], ["Sb", 0.8784, 0.6279, 0.0492], ["Ga", 0.0636, 0.2239, 0.9885], ["Ga", 0.3001, 0.9824, 0.0085], ["Ga", 0.9761, 0.7721, 0.0077], ["Ga", 0.2876, 0.4966, 0.9978], ["Ga", 0.4934, 0.2915, 0.9984], ["Ga", 0.7656, 0.993, 0.0107], ["Ga", 0.4802, 0.7553, 0.004], ["Ga", 0.7579, 0.4993, 0.0091], ["N", 0.1433, 0.7768, 0.895], ["O", 0.1512, 0.5806, 0.4569], ["O", 0.829, 0.6797, 0.7176], ["Si", 0.3232, 0.9287, 0.4883], ["O", 0.782, 0.2775, 0.8691], ["O", 0.5855, 0.0739, 0.7802], ["O", 0.8987, 0.7084, 0.6462], ["Si", 0.8033, 0.2612, 0.5062], ["O", 0.5381, 0.5996, 0.625], ["Si", 0.0442, 0.39, 0.5863], ["O", 0.3908, 0.3714, 0.5707], ["Si", 0.5926, 0.1024, 0.9487], ["O", 0.5975, 0.4924, 0.8442], ["O", 0.9918, 0.2732, 0.8839], ["O", 0.4513, 0.7762, 0.6601], ["Si", 0.5056, 0.5338, 0.9555], ["O", 0.3335, 0.8461, 0.5241], ["O", 0.2164, 0.984, 0.8856], ["O", 0.5633, 0.4883, 0.5563], ["O", 0.2046, 0.2923, 0.879], ["O", 0.2004, 0.5034, 0.8807], ["Si", 0.1591, 0.7609, 0.5977], ["O", 0.3259, 0.0419, 0.5825], ["O", 0.4831, 0.7333, 0.8034], ["O", 0.5367, 0.9858, 0.6154], ["O", 0.0012, 0.2633, 0.5811], ["N", 0.1898, 0.0959, 0.6436], ["O", 0.3063, 0.0257, 0.9566], ["O", 0.5619, 0.2754, 0.8766], ["Si", 0.9233, 0.762, 0.6054], ["Si", 0.3005, 0.8906, 0.7546], ["O", 0.3552, 0.2629, 0.6657], ["Si", 0.5315, 0.5075, 0.7257], ["O", 0.4168, 0.8881, 0.9874], ["Si", 0.5826, 0.1816, 0.5127], ["Si", 0.1421, 0.4675, 0.7764], ["O", 0.25, 0.7871, 0.7771], ["Si", 0.2547, 0.5281, 0.4822], ["O", 0.7098, 0.1884, 0.5267], ["Si", 0.5293, 0.6706, 0.6629], ["Ga", 0.1644, 0.6747, 0.7768], ["O", 0.9159, 0.7421, 0.8876], ["O", 0.6605, 0.5219, 0.7131], ["N", 0.0675, 0.5763, 0.7906], ["Ga", 0.8059, 0.263, 0.6977], ["O", 0.6964, 0.0395, 0.8534], ["Si", 0.8561, 0.449, 0.6366], ["O", 0.906, 0.9049, 0.4538], ["Si", 0.1521, 0.0836, 0.7381], ["O", 0.9578, 0.4515, 0.4747], ["Si", 0.4491, 0.7936, 0.8431], ["O", 0.9014, 0.1147, 0.846], ["O", 0.2381, 0.1626, 0.7159], ["N", 0.7843, 0.3279, 0.6489], ["Si", 0.9112, 0.6341, 0.6843], ["O", 0.0669, 0.9806, 0.9603], ["Si", 0.9, 0.2441, 0.853], ["O", 0.6847, 0.1518, 0.9203], ["O", 0.3216, 0.8117, 0.849], ["Si", 0.4658, 0.3032, 0.6877], ["O", 0.6929, 0.3661, 0.9258], ["Si", 0.5484, 0.6255, 0.5171], ["Si", 0.9602, 0.912, 0.9519], ["Ga", 0.3023, 0.4705, 0.7102], ["Ga", 0.5628, 0.8671, 0.5059], ["O", 0.4413, 0.6548, 0.544], ["O", 0.9385, 0.89, 0.6123], ["O", 0.7619, 0.9963, 0.6188], ["O", 0.5063, 0.5124, 0.9097], ["O", 0.6621, 0.6481, 0.5456], ["O", 0.2638, 0.2494, 0.531], ["O", 0.6572, 0.0635, 0.9862], ["Si", 0.8211, 0.3339, 0.782], ["O", 0.1801, 0.3955, 0.8134], ["O", 0.5129, 0.094, 0.534], ["Si", 0.2697, 0.3662, 0.5525], ["O", 0.8831, 0.9015, 0.9908], ["O", 0.7964, 0.0434, 0.7864], ["Si", 0.842, 0.8502, 0.8826], ["O", 0.5169, 0.2019, 0.7118], ["O", 0.5078, 0.2002, 0.9592], ["O", 0.7773, 0.5052, 0.6043], ["O", 0.6296, 0.7094, 0.7439], ["O", 0.2378, 0.706, 0.5649], ["O", 0.6043, 0.3103, 0.5912], ["Ga", 0.6058, 0.6154, 0.8782], ["O", 0.1631, 0.1983, 0.4685], ["O", 0.2978, 0.6554, 0.4921], ["Si", 0.2392, 0.4007, 0.854], ["O", 0.1604, 0.8967, 0.5962], ["Si", 0.8915, 0.0106, 0.6119], ["O", 0.0353, 0.6178, 0.6953], ["O", 0.6594, 0.9555, 0.4786], ["O", 0.7133, 0.836, 0.8915], ["O", 0.0395, 0.594, 0.921], ["O", 0.4741, 0.6069, 0.7005], ["Si", 0.0242, 0.273, 0.7344], ["Si", 0.2446, 0.9895, 0.6135], ["O", 0.352, 0.848, 0.9174], ["Si", 0.9105, 0.4717, 0.5168], ["O", 0.8913, 0.9384, 0.9148], ["O", 0.4757, 0.6576, 0.9647], ["O", 0.9555, 0.079, 0.6446], ["O", 0.2486, 0.8681, 0.4574], ["N", 0.889, 0.3101, 0.74], ["Si", 0.2014, 0.1512, 0.5096], ["Ga", 0.4639, 0.9968, 0.5693], ["O", 0.4332, 0.4383, 0.979], ["O", 0.8504, 0.5196, 0.6756], ["O", 0.7554, 0.4505, 0.7895], ["O", 0.1777, 0.3827, 0.5849], ["O", 0.0707, 0.1689, 0.76], ["Si", 0.1442, 0.5146, 0.9223], ["O", 0.8105, 0.3841, 0.5227], ["O", 0.4493, 0.9443, 0.4741], ["N", 0.1877, 0.7019, 0.6404], ["Si", 0.8122, 0.0253, 0.8317], ["O", 0.0333, 0.2279, 0.6893], ["O", 0.5318, 0.8744, 0.5542], ["O", 0.6359, 0.5227, 0.969], ["O", 0.8339, 0.4834, 0.9648], ["Ga", 0.2916, 0.7804, 0.6664], ["O", 0.9149, 0.0703, 0.5719], ["N", 0.5269, 0.9945, 0.9258], ["O", 0.2507, 0.5252, 0.7552], ["O", 0.0364, 0.7205, 0.5865], ["Si", 0.6099, 0.1198, 0.6945], ["N", 0.7234, 0.1485, 0.7208], ["O", 0.5888, 0.1628, 0.4649], ["O", 0.6551, 0.7041, 0.6727], ["O", 0.8259, 0.7391, 0.5758], ["Ga", 0.6145, 0.948, 0.8825], ["O", 0.9953, 0.7788, 0.9537], ["O", 0.2164, 0.9927, 0.7624], ["O", 0.3134, 0.8547, 0.7112], ["O", 0.7231, 0.245, 0.7891], ["Si", 0.0329, 0.721, 0.909], ["Si", 0.7328, 0.487, 0.9355], ["O", 0.7775, 0.7819, 0.5032], ["O", 0.5319, 0.3022, 0.5198], ["O", 0.5474, 0.5141, 0.7724], ["Si", 0.2959, 0.1451, 0.6742], ["O", 0.8618, 0.9057, 0.8414], ["Ga", 0.1695, 0.0473, 0.9285], ["O", 0.2763, 0.0453, 0.5011], ["O", 0.0784, 0.0254, 0.7049], ["O", 0.5171, 0.7313, 0.876], ["Si", 0.0645, 0.108, 0.6683], ["Ga", 0.1141, 0.5611, 0.6544], ["O", 0.0936, 0.3954, 0.9339], ["Si", 0.5203, 0.366, 0.5602], ["Ga", 0.6443, 0.5575, 0.5928], ["Si", 0.6791, 0.2643, 0.8962], ["O", 0.9193, 0.2029, 0.5132], ["O", 0.0989, 0.1152, 0.5356], ["N", 0.4384, 0.4071, 0.7178], ["Si", 0.5357, 0.9577, 0.7928], ["N", 0.1201, 0.187, 0.9417], ["O", 0.5412, 0.5266, 0.4866], ["O", 0.0991, 0.378, 0.7449], ["O", 0.0055, 0.4522, 0.5474], ["O", 0.2415, 0.4643, 0.5217], ["O", 0.6782, 0.6498, 0.8116], ["Si", 0.787, 0.6929, 0.5351], ["O", 0.635, 0.8693, 0.7886], ["N", 0.997, 0.4541, 0.6259], ["Si", 0.6082, 0.7405, 0.7867], ["O", 0.3676, 0.4058, 0.848], ["O", 0.5562, 0.7295, 0.4878], ["O", 0.5605, 0.3539, 0.6602], ["O", 0.3217, 0.9055, 0.6376], ["Si", 0.702, 0.6507, 0.7113], ["O", 0.2308, 0.5492, 0.9549], ["O", 0.914, 0.3176, 0.815], ["Ga", 0.4953, 0.402, 0.8697], ["Si", 0.6492, 0.5189, 0.8018], ["Si", 0.6522, 0.2907, 0.6342], ["Si", 0.6459, 0.0254, 0.6375], ["Si", 0.1025, 0.2851, 0.9081], ["Si", 0.2478, 0.8531, 0.8861], ["Si", 0.3307, 0.7173, 0.5334], ["O", 0.2266, 0.4771, 0.6688], ["Ga", 0.4619, 0.9378, 0.6627], ["O", 0.5059, 0.9227, 0.8401], ["Si", 0.9847, 0.1642, 0.5512], ["O", 0.3337, 0.4558, 0.4554], ["O", 0.8611, 0.5924, 0.5214], ["O", 0.3906, 0.0596, 0.6787], ["N", 0.6403, 0.16, 0.648], ["O", 0.4205, 0.9315, 0.7721], ["Si", 0.4077, 0.9403, 0.9423], ["O", 0.7291, 0.5787, 0.9034], ["N", 0.6031, 0.9826, 0.6831], ["Si", 0.7073, 0.1268, 0.7683]]}, "structure_after_r2scan": {"lattice_angstrom": [[12.272, 0.0, 0.0], [0.0, 12.272, 0.0], [0.0, 0.0, 35.15]], "sites_fractional": [["Ga", 0.975, 0.9819, 0.4206], ["Ga", 0.2602, 0.2884, 0.4334], ["Ga", 0.0054, 0.4994, 0.4366], ["Ga", 0.2477, 0.7442, 0.4341], ["Ga", 0.5579, 0.014, 0.4459], ["Ga", 0.7187, 0.2498, 0.4457], ["Ga", 0.4735, 0.4903, 0.4393], ["Ga", 0.7934, 0.885, 0.4812], ["Sb", 0.1176, 0.3781, 0.3869], ["Sb", 0.3828, 0.1289, 0.3976], ["Sb", 0.1171, 0.8601, 0.3866], ["Sb", 0.3829, 0.6307, 0.3916], ["Sb", 0.6138, 0.375, 0.3962], ["Sb", 0.8577, 0.1388, 0.3938], ["Sb", 0.6403, 0.8722, 0.3933], ["Sb", 0.8659, 0.6343, 0.3977], ["Ga", 0.9941, 0.2456, 0.348], ["Ga", 0.2536, 0.0031, 0.352], ["Ga", 0.985, 0.7367, 0.3473], ["Ga", 0.2527, 0.5054, 0.3489], ["Ga", 0.4981, 0.2475, 0.3501], ["Ga", 0.7503, 0.0005, 0.3487], ["Ga", 0.5075, 0.7597, 0.3491], ["Ga", 0.7505, 0.5021, 0.353], ["Sb", 0.125, 0.125, 0.3055], ["Sb", 0.375, 0.375, 0.3055], ["Sb", 0.125, 0.625, 0.3055], ["Sb", 0.375, 0.875, 0.3055], ["Sb", 0.625, 0.125, 0.3055], ["Sb", 0.875, 0.375, 0.3055], ["Sb", 0.625, 0.625, 0.3055], ["Sb", 0.875, 0.875, 0.3055], ["Ga", 0.0, 0.0, 0.2618], ["Ga", 0.25, 0.25, 0.2618], ["Ga", 0.0, 0.5, 0.2618], ["Ga", 0.25, 0.75, 0.2618], ["Ga", 0.5, 0.0, 0.2618], ["Ga", 0.75, 0.25, 0.2618], ["Ga", 0.5, 0.5, 0.2618], ["Ga", 0.75, 0.75, 0.2618], ["Sb", 0.125, 0.375, 0.2182], ["Sb", 0.375, 0.125, 0.2182], ["Sb", 0.125, 0.875, 0.2182], ["Sb", 0.375, 0.625, 0.2182], ["Sb", 0.625, 0.375, 0.2182], ["Sb", 0.875, 0.125, 0.2182], ["Sb", 0.625, 0.875, 0.2182], ["Sb", 0.875, 0.625, 0.2182], ["Ga", 0.0, 0.25, 0.1746], ["Ga", 0.25, 0.0, 0.1746], ["Ga", 0.0, 0.75, 0.1746], ["Ga", 0.25, 0.5, 0.1746], ["Ga", 0.5, 0.25, 0.1746], ["Ga", 0.75, 0.0, 0.1746], ["Ga", 0.5, 0.75, 0.1746], ["Ga", 0.75, 0.5, 0.1746], ["Sb", 0.125, 0.125, 0.1309], ["Sb", 0.375, 0.375, 0.1309], ["Sb", 0.125, 0.625, 0.1309], ["Sb", 0.375, 0.875, 0.1309], ["Sb", 0.625, 0.125, 0.1309], ["Sb", 0.875, 0.375, 0.1309], ["Sb", 0.625, 0.625, 0.1309], ["Sb", 0.875, 0.875, 0.1309], ["Ga", 0.0048, 0.0016, 0.0855], ["Ga", 0.249, 0.249, 0.0873], ["Ga", 0.0107, 0.4905, 0.0854], ["Ga", 0.2446, 0.7526, 0.0893], ["Ga", 0.5062, 0.9972, 0.0864], ["Ga", 0.7608, 0.2418, 0.0869], ["Ga", 0.5017, 0.4992, 0.0882], ["Ga", 0.7494, 0.7491, 0.0902], ["Sb", 0.1397, 0.3682, 0.0358], ["Sb", 0.3878, 0.1398, 0.0451], ["Sb", 0.1341, 0.8754, 0.0414], ["Sb", 0.3675, 0.6247, 0.0484], ["Sb", 0.6276, 0.3672, 0.0462], ["Sb", 0.8934, 0.1323, 0.0385], ["Sb", 0.6259, 0.859, 0.0442], ["Sb", 0.877, 0.6267, 0.0476], ["Ga", 0.0533, 0.2196, 0.9874], ["Ga", 0.2974, 0.9821, 0.0066], ["Ga", 0.9729, 0.7712, 0.0056], ["Ga", 0.2812, 0.4944, 0.9965], ["Ga", 0.4869, 0.2875, 0.9966], ["Ga", 0.76, 0.9892, 0.009], ["Ga", 0.4734, 0.7528, 0.0021], ["Ga", 0.7526, 0.4982, 0.0085], ["N", 0.1368, 0.7751, 0.8917], ["O", 0.131, 0.5362, 0.4614], ["O", 0.8257, 0.6621, 0.7199], ["Si", 0.3265, 0.9309, 0.4854], ["O", 0.7774, 0.2757, 0.8683], ["O", 0.5827, 0.0656, 0.7768], ["O", 0.9113, 0.717, 0.6531], ["Si", 0.7963, 0.2561, 0.5083], ["O", 0.5285, 0.5907, 0.6233], ["Si", 0.0408, 0.3879, 0.5836], ["O", 0.3933, 0.371, 0.5733], ["Si", 0.5867, 0.0984, 0.9466], ["O", 0.5914, 0.4876, 0.8432], ["O", 0.9872, 0.2712, 0.883], ["O", 0.454, 0.7676, 0.6617], ["Si", 0.497, 0.5304, 0.9541], ["O", 0.3159, 0.8359, 0.5169], ["O", 0.2107, 0.9833, 0.8841], ["O", 0.5593, 0.4894, 0.5526], ["O", 0.2, 0.2896, 0.8787], ["O", 0.197, 0.5003, 0.8798], ["Si", 0.1558, 0.7465, 0.5966], ["O", 0.3153, 0.0307, 0.5804], ["O", 0.4762, 0.7269, 0.8009], ["O", 0.5345, 0.9795, 0.612], ["O", 0.0029, 0.2597, 0.5776], ["N", 0.1865, 0.0802, 0.6435], ["O", 0.3023, 0.0257, 0.955], ["O", 0.5573, 0.2714, 0.8751], ["Si", 0.9229, 0.7519, 0.6094], ["Si", 0.2927, 0.8784, 0.7532], ["O", 0.3526, 0.2448, 0.6647], ["Si", 0.5258, 0.4928, 0.725], ["O", 0.4132, 0.8871, 0.9853], ["Si", 0.5793, 0.174, 0.5139], ["Si", 0.1361, 0.4565, 0.7745], ["O", 0.2462, 0.7755, 0.7775], ["Si", 0.2459, 0.5137, 0.4808], ["O", 0.7061, 0.1781, 0.5285], ["Si", 0.5271, 0.6578, 0.6624], ["Ga", 0.1618, 0.6629, 0.774], ["O", 0.9096, 0.7393, 0.8856], ["O", 0.6563, 0.5038, 0.7131], ["N", 0.0583, 0.567, 0.786], ["Ga", 0.8043, 0.2576, 0.6966], ["O", 0.6916, 0.0381, 0.8512], ["Si", 0.852, 0.4429, 0.6346], ["O", 0.9153, 0.9014, 0.4568], ["Si", 0.144, 0.0709, 0.7374], ["O", 0.9203, 0.4411, 0.4726], ["Si", 0.4435, 0.7899, 0.8403], ["O", 0.8967, 0.1126, 0.8448], ["O", 0.2318, 0.1485, 0.7153], ["N", 0.7818, 0.3228, 0.6482], ["Si", 0.9121, 0.6253, 0.6865], ["O", 0.061, 0.9792, 0.9583], ["Si", 0.8952, 0.2419, 0.8521], ["O", 0.6806, 0.1495, 0.9193], ["O", 0.3175, 0.8133, 0.8473], ["Si", 0.4613, 0.2897, 0.6867], ["O", 0.6857, 0.3639, 0.9249], ["Si", 0.5447, 0.6083, 0.518], ["Si", 0.9551, 0.9095, 0.9498], ["Ga", 0.2963, 0.4541, 0.7093], ["Ga", 0.5599, 0.849, 0.5064], ["O", 0.4289, 0.6472, 0.5383], ["O", 0.9292, 0.8814, 0.6075], ["O", 0.7585, 0.9982, 0.6123], ["O", 0.4975, 0.5081, 0.9084], ["O", 0.6553, 0.6479, 0.5486], ["O", 0.2708, 0.2431, 0.5356], ["O", 0.6493, 0.0558, 0.9841], ["Si", 0.817, 0.3289, 0.7807], ["O", 0.1732, 0.3915, 0.8129], ["O", 0.5081, 0.0855, 0.5337], ["Si", 0.2734, 0.3636, 0.5543], ["O", 0.8791, 0.8984, 0.989], ["O", 0.7939, 0.0391, 0.7847], ["Si", 0.8355, 0.8474, 0.8807], ["O", 0.5153, 0.1881, 0.7095], ["O", 0.5022, 0.1964, 0.9575], ["O", 0.7705, 0.4915, 0.6016], ["O", 0.6224, 0.6951, 0.7411], ["O", 0.2263, 0.697, 0.5604], ["O", 0.6067, 0.3173, 0.5904], ["Ga", 0.5972, 0.6113, 0.8766], ["O", 0.1827, 0.2183, 0.4694], ["O", 0.2831, 0.6467, 0.4857], ["Si", 0.2344, 0.3967, 0.8533], ["O", 0.1557, 0.8822, 0.5962], ["Si", 0.8897, 0.0043, 0.6083], ["O", 0.0353, 0.5966, 0.6965], ["O", 0.6614, 0.9451, 0.4819], ["O", 0.7065, 0.8333, 0.8888], ["O", 0.0344, 0.5924, 0.9188], ["O", 0.4708, 0.5911, 0.6987], ["Si", 0.0192, 0.262, 0.7333], ["Si", 0.24, 0.9757, 0.6129], ["O", 0.343, 0.8459, 0.9164], ["Si", 0.8956, 0.4659, 0.517], ["O", 0.8839, 0.9349, 0.9132], ["O", 0.4658, 0.6542, 0.9631], ["O", 0.9535, 0.068, 0.6419], ["O", 0.2631, 0.8855, 0.4487], ["N", 0.8864, 0.3058, 0.7388], ["Si", 0.2099, 0.1555, 0.5089], ["Ga", 0.4534, 0.988, 0.5682], ["O", 0.4253, 0.4344, 0.9776], ["O", 0.8444, 0.5197, 0.672], ["O", 0.7498, 0.4444, 0.7887], ["O", 0.1744, 0.3861, 0.5832], ["O", 0.0634, 0.1576, 0.759], ["Si", 0.1392, 0.5138, 0.921], ["O", 0.8001, 0.3763, 0.5271], ["O", 0.4563, 0.9349, 0.4743], ["N", 0.1904, 0.6858, 0.6384], ["Si", 0.808, 0.0232, 0.8301], ["O", 0.0267, 0.2162, 0.6881], ["O", 0.5075, 0.8599, 0.5522], ["O", 0.6264, 0.5195, 0.968], ["O", 0.8257, 0.4831, 0.9638], ["Ga", 0.292, 0.769, 0.6643], ["O", 0.9216, 0.0627, 0.5684], ["N", 0.5203, 0.9928, 0.9227], ["O", 0.2439, 0.5173, 0.7534], ["O", 0.0309, 0.7076, 0.5879], ["Si", 0.6114, 0.1114, 0.6919], ["N", 0.7227, 0.1424, 0.7186], ["O", 0.5896, 0.1554, 0.466], ["O", 0.6559, 0.682, 0.671], ["O", 0.8192, 0.7068, 0.586], ["Ga", 0.6085, 0.9461, 0.8795], ["O", 0.9916, 0.7769, 0.9515], ["O", 0.2081, 0.9795, 0.7615], ["O", 0.2966, 0.8376, 0.7102], ["O", 0.7191, 0.2392, 0.7867], ["Si", 0.0272, 0.7193, 0.9067], ["Si", 0.7236, 0.4854, 0.9347], ["O", 0.7932, 0.7958, 0.5197], ["O", 0.5293, 0.2954, 0.5203], ["O", 0.5402, 0.5036, 0.7717], ["Si", 0.2927, 0.1277, 0.6744], ["O", 0.8572, 0.9034, 0.8398], ["Ga", 0.1646, 0.0466, 0.9272], ["O", 0.2827, 0.0483, 0.4984], ["O", 0.0697, 0.014, 0.7041], ["O", 0.5097, 0.7275, 0.8736], ["Si", 0.06, 0.096, 0.6673], ["Ga", 0.1125, 0.5489, 0.6535], ["O", 0.0891, 0.3949, 0.9329], ["Si", 0.5193, 0.3649, 0.5596], ["Ga", 0.64, 0.5518, 0.5934], ["Si", 0.6742, 0.2619, 0.8952], ["O", 0.9143, 0.1984, 0.5114], ["O", 0.0996, 0.1154, 0.5299], ["N", 0.4324, 0.3918, 0.7176], ["Si", 0.5303, 0.9501, 0.7889], ["N", 0.1147, 0.1858, 0.9412], ["O", 0.5285, 0.5146, 0.4851], ["O", 0.0986, 0.3643, 0.7436], ["O", 0.0007, 0.4475, 0.5437], ["O", 0.2581, 0.4576, 0.5214], ["O", 0.6709, 0.6436, 0.8094], ["Si", 0.7838, 0.685, 0.5427], ["O", 0.6284, 0.8607, 0.784], ["N", 0.9914, 0.4493, 0.6231], ["Si", 0.6009, 0.7319, 0.7836], ["O", 0.3623, 0.4008, 0.8461], ["O", 0.5707, 0.7125, 0.4882], ["O", 0.5547, 0.345, 0.6595], ["O", 0.3242, 0.8919, 0.6345], ["Si", 0.7002, 0.6319, 0.7108], ["O", 0.224, 0.5502, 0.954], ["O", 0.9092, 0.3142, 0.8139], ["Ga", 0.4892, 0.3973, 0.8685], ["Si", 0.6429, 0.5122, 0.8006], ["Si", 0.6501, 0.2875, 0.6336], ["Si", 0.6442, 0.0215, 0.6336], ["Si", 0.0972, 0.2839, 0.9075], ["Si", 0.2418, 0.8523, 0.8841], ["Si", 0.3176, 0.7083, 0.5283], ["O", 0.2203, 0.4581, 0.6679], ["Ga", 0.4646, 0.9276, 0.6605], ["O", 0.503, 0.9173, 0.8365], ["Si", 0.9871, 0.1604, 0.5482], ["O", 0.3232, 0.435, 0.4518], ["O", 0.8482, 0.5884, 0.5214], ["O", 0.3844, 0.0391, 0.68], ["N", 0.6373, 0.1552, 0.6451], ["O", 0.4145, 0.9225, 0.7687], ["Si", 0.402, 0.9387, 0.9401], ["O", 0.7193, 0.5776, 0.9028], ["N", 0.6055, 0.9762, 0.6788], ["Si", 0.7044, 0.1207, 0.766]]}, "definitions": "The barrier for holes is the channel's valence edge less the insulator's, and that for electrons is the insulator's conduction edge less the channel's. By our own rule, the glass's valence edge passes over one filled level for every 20 anions, which in oxides usually puts it 0.2 to 0.7 eV under the highest, and with nitrogen can put it further. Its conduction edge passes over up to as many empty levels that are spread over fewer than ten atoms.", "run_times": ["r²SCAN and HSE06 on the channel's crystal in our DFT code (8 atoms): 64 s on 16 vCPUs (AMD EPYC).", "melt, quench and vibrations of the glass with PET-MAD, 6 runs (118 atoms): 3,017 to 3,439 s each on 4 vCPUs (AMD EPYC).", "r²SCAN relaxation of the glass in our DFT code, 6 runs (118 atoms): 112 to 218 s each on 16 vCPUs (AMD EPYC).", "levels of the glass in our DFT code, once with HSE06 and twice with dielectric-dependent PBE0, 6 runs (118 atoms): 243 to 452 s each on 16 vCPUs (AMD EPYC, Intel Xeon).", "melt and quench of the insulator on the channel with PET-MAD, 10 runs (282 atoms): 706 to 1,821 s each on 16 vCPUs (AMD EPYC, Intel Xeon).", "r²SCAN relaxation of the stack in our DFT code, 10 runs (282 atoms): 394 to 677 s each on 16 vCPUs (AMD EPYC, Intel Xeon)."]}